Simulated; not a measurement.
{"material": "amorphous SiO₂/largely crystalline HfO₂ with an oxide layer of 75% Th and 25% Al", "family": "dipole layers between amorphous silica and largely crystalline hafnia", "design": {"dopant": "Th", "codopant": "Al", "share": 25}, "added_cations_1e14_per_cm2": {"Al": 1.81, "Th": 5.44}, "method": "Learned potentials made this structure. NEP89 quenched the two films, and PET-MAD relaxed them, and then, with every mass set to 25 u, melted the middle of the stack at 5000 K, held it at 3200 K for 4.5 ps, cooled it to 1400 K in 9 ps and then to 100 K, and relaxed it. r²SCAN at 500 eV (PAW, Γ point, dipole correction) then relaxed it for up to 12 steps, towards 0.12 eV/Å. Atoms tagged 0 stayed where the potentials put them, and those tagged 2 moved as one body. The undoped stacks' and crystalline oxides' values were calculated beforehand in the DFT code, with the same PAW files. A threshold shift is the vacuum step of a blank, which is the same stack with a layer of HfO₂, less this stack's.", "check_against_measurements": "This method missed its check: for six elements, differences between mean shifts were 0.32 V off, where 0.25 was allowed and predicting no change gives 0.44. That supports a large change's direction, and not its size. The other quantities are unchecked. Measured with Al alone, in other stacks: +40 mV for each 10¹⁴/cm² (Suarez-Segovia et al., IEEE Electron Device Letters), and +0.12 V for 0.56 nm of its oxide (Zheng et al., IEEE Transactions on Electron Devices, 2022). No measured shift was compared for Th.", "limits": "There is no silicon channel, gate metal or fixed charge, and the layer was put at the interface by hand. The potentials have no explicit long-range electrostatics. PET-MAD's energies favour large dipoles more than r²SCAN's do, so it probably exaggerates differences between layers. The slab's free faces can set its gap. The melt's height is fixed by an assumed volume for each oxide, which the added thickness mostly repeats.", "note": "This is one small glass. Its step scatters from glass to glass by 0.6 to 1.2 V, depending on the layer, so only the mean of many is a prediction. A state's shares are as the DFT code divides it among the atoms, and another division would give other shares.", "zero_of_the_shifts": "The blank only adds HfO₂ to HfO₂, which should shift nothing, yet its vacuum step lies 0.26 ± 0.05 V from that of the stack with no layer, for an unknown cause. So the zero of these shifts is unsure by about that much, and those from the blank were mostly more negative than the measured ones. This layer's mean shift is negative from the blank and positive from the stack with no layer, so the calculation doesn't show which way it moves a threshold.", "threshold_shift_of_all_cells_V": {"mean": -0.252, "standard_error": 0.064, "cells": 127, "mean_from_the_stack_with_no_layer": 0.019}, "r2SCAN": {"vacuum_step_hafnia_less_silica_eV": -1.159, "slab_gap_eV": 4.198, "highest_filled_state_shares": {"Si": 0.01, "O": 0.93, "Hf": 0.04, "Th": 0.03, "Al": 0.0}, "lowest_empty_state_shares": {"Si": 0.0, "O": 0.42, "Hf": 0.33, "Th": 0.25, "Al": 0.0}, "threshold_shift_V": -1.242, "largest_force_left_eV_per_angstrom": 0.173, "dopants": {"Al": {"effective_coordination_number": 3.93, "oxygen_bond_angstrom": 1.734, "share_of_its_oxygens_on_Si": 0.62, "share_of_its_oxygens_on_Hf": 0.5}, "Th": {"effective_coordination_number": 5.35, "oxygen_bond_angstrom": 2.331, "share_of_its_oxygens_on_Si": 0.29, "share_of_its_oxygens_on_Hf": 0.84}}, "Si_O_Si_bridges": 39, "oxygens_on_one_Si": 18, "O_O_bonds": 0}, "structure_from_the_learned_potentials": {"cell_angstrom": [10.5, 10.5, 29.0], "elements": "Si O O O O O Si Si Si O O Si O O O O Si O Si O O Si Si O O O Si O O Si O O Si Si O Si O Si O O Si Si Si O O O O O Si O O O O O O O O O Si O O O Si O Si O Si O O O Si O Hf Hf Hf O O O O O O O O O O O O Hf Hf Hf O O Hf Hf Hf O Hf Hf O Hf Hf O O O O O Hf O O O Hf Hf O Hf O O O Hf O Hf O O O O O O O O Hf O O O O O O Hf Hf Hf O Hf O O O O O O O Th O O O Th O Th Th Th O Al O O O O Th O O O Al", "tags": "11100010111010010101100000010100011110001100100101010010101101101001010122221122211221111112112221212121112211112111221221111222221221212221112211111111111111111111111", "positions_angstrom": [[9.309, 4.503, 11.037], [9.064, 5.426, 12.35], [4.284, 0.494, 9.525], [1.648, 9.165, 5.386], [3.771, 7.743, 5.008], [7.476, 1.032, 5.649], [3.146, 2.627, 12.624], [8.667, 5.42, 8.062], [9.554, 4.604, 18.078], [4.09, 1.44, 12.005], [7.412, 1.427, 12.596], [5.131, 8.196, 5.795], [0.574, 8.542, 10.585], [7.151, 5.95, 7.942], [3.136, 3.356, 6.952], [7.376, 10.18, 14.409], [9.757, 3.975, 6.04], [8.444, 3.141, 11.157], [4.71, 3.02, 6.924], [10.142, 6.658, 14.55], [1.898, 4.293, 9.129], [0.182, 9.459, 6.002], [2.316, 7.725, 5.704], [6.136, 0.165, 7.671], [9.752, 8.157, 5.665], [8.655, 4.036, 7.228], [6.038, 0.501, 6.112], [2.216, 10.432, 11.082], [9.465, 2.635, 5.235], [1.656, 4.434, 10.716], [4.958, 1.707, 5.986], [1.26, 6.576, 5.285], [10.224, 6.617, 5.85], [3.803, 0.172, 11.038], [1.53, 6.503, 18.177], [6.96, 1.208, 14.146], [8.276, 1.188, 17.418], [5.891, 5.716, 6.954], [1.317, 1.88, 8.253], [0.708, 3.971, 6.757], [5.59, 1.216, 8.894], [4.441, 7.744, 11.204], [0.189, 0.71, 8.412], [9.818, 6.382, 7.421], [3.845, 3.435, 13.846], [0.458, 9.828, 7.578], [9.933, 0.17, 5.286], [6.02, 3.591, 11.883], [9.016, 1.282, 6.003], [1.287, 5.927, 11.024], [6.062, 6.858, 5.779], [10.387, 0.513, 9.962], [9.345, 1.273, 7.623], [4.539, 5.926, 7.845], [3.736, 7.607, 9.716], [2.402, 7.455, 7.315], [1.709, 2.043, 13.027], [9.585, 5.311, 5.112], [0.628, 10.062, 11.044], [3.205, 7.346, 12.216], [4.741, 8.423, 7.366], [4.648, 9.35, 11.499], [8.84, 6.518, 13.583], [5.104, 2.772, 8.468], [6.994, 2.437, 11.374], [5.697, 9.625, 5.289], [1.774, 3.389, 7.822], [0.255, 3.703, 11.208], [5.662, 4.224, 6.354], [9.056, 5.227, 9.634], [3.788, 7.325, 8.121], [6.653, 1.511, 10.085], [4.355, 4.448, 23.552], [7.855, 9.701, 23.57], [6.104, 1.784, 22.455], [7.855, 0.669, 22.178], [2.583, 9.345, 19.426], [4.943, 4.663, 15.812], [6.106, 8.406, 23.939], [4.356, 3.195, 21.967], [7.858, 8.45, 21.985], [4.286, 7.776, 17.931], [1.36, 8.881, 15.535], [6.102, 5.596, 23.985], [6.101, 0.35, 23.991], [6.089, 9.716, 16.966], [5.992, 6.982, 20.42], [0.432, 7.167, 16.466], [4.488, 2.688, 15.761], [2.88, 7.888, 14.344], [8.12, 3.874, 17.767], [4.355, 0.668, 22.17], [10.115, 9.079, 14.092], [0.542, 3.009, 19.954], [4.354, 9.702, 23.567], [0.854, 0.669, 22.171], [0.854, 4.45, 23.557], [6.548, 0.429, 18.453], [4.357, 8.448, 21.984], [9.643, 10.201, 17.116], [7.853, 4.448, 23.556], [7.409, 6.127, 14.284], [2.605, 0.352, 23.988], [6.093, 2.061, 20.06], [6.058, 9.496, 19.827], [0.261, 3.211, 15.112], [2.606, 7.038, 22.464], [9.601, 3.156, 23.93], [9.731, 1.773, 20.342], [2.47, 2.272, 20.186], [4.346, 8.364, 19.88], [1.357, 2.454, 16.515], [9.608, 8.408, 23.941], [7.774, 8.088, 19.81], [0.342, 3.551, 17.942], [3.084, 3.336, 17.431], [7.855, 5.924, 22.172], [9.604, 1.787, 22.459], [4.792, 7.052, 14.374], [9.606, 7.039, 22.465], [2.606, 5.597, 23.985], [4.347, 0.768, 18.404], [7.686, 6.379, 18.774], [9.671, 7.476, 20.344], [2.792, 7.003, 20.39], [2.606, 3.157, 23.923], [0.85, 3.196, 21.973], [9.606, 0.352, 23.992], [2.605, 1.785, 22.454], [7.854, 3.196, 21.97], [2.292, 6.455, 15.64], [9.604, 5.597, 23.985], [0.856, 5.921, 22.171], [0.378, 8.729, 17.956], [0.855, 8.447, 21.983], [1.094, 7.889, 19.677], [0.855, 9.703, 23.566], [6.105, 7.039, 22.464], [6.104, 3.154, 23.924], [4.263, 2.566, 19.319], [9.143, 8.604, 15.954], [10.054, 0.449, 15.054], [4.356, 5.921, 22.166], [2.605, 8.409, 23.937], [8.657, 8.065, 13.11], [4.015, 9.24, 15.255], [9.7, 5.782, 17.066], [7.063, 4.67, 19.888], [2.919, 3.796, 11.486], [5.948, 2.33, 17.185], [7.861, 2.385, 14.921], [6.425, 8.454, 15.299], [8.316, 9.592, 18.631], [10.081, 2.084, 13.411], [5.496, 5.239, 13.305], [2.931, 9.948, 17.152], [1.212, 8.248, 13.144], [1.506, 7.494, 11.581], [5.623, 6.754, 11.581], [9.61, 4.612, 19.728], [4.94, 4.484, 19.079], [2.898, 1.386, 15.795], [3.624, 5.692, 17.436], [10.361, 10.436, 12.449], [5.457, 1.452, 14.549], [0.861, 0.824, 17.514], [7.615, 2.607, 16.669]]}, "structure_after_r2SCAN": {"cell_angstrom": [10.5, 10.5, 29.0], "elements": "Si O O O O O Si Si Si O O Si O O O O Si O Si O O Si Si O O O Si O O Si O O Si Si O Si O Si O O Si Si Si O O O O O Si O O O O O O O O O Si O O O Si O Si O Si O O O Si O Hf Hf Hf O O O O O O O O O O O O Hf Hf Hf O O Hf Hf Hf O Hf Hf O Hf Hf O O O O O Hf O O O Hf Hf O Hf O O O Hf O Hf O O O O O O O O Hf O O O O O O Hf Hf Hf O Hf O O O O O O O Th O O O Th O Th Th Th O Al O O O O Th O O O Al", "tags": "11100010111010010101100000010100011110001100100101010010101101101001010122221122211221111112112221212121112211112111221221111222221221212221112211111111111111111111111", "positions_angstrom": [[9.186, 4.391, 10.973], [8.807, 5.188, 12.328], [4.152, 0.399, 9.372], [1.648, 9.165, 5.386], [3.771, 7.743, 5.008], [7.476, 1.032, 5.649], [3.027, 2.404, 12.479], [8.667, 5.42, 8.062], [9.422, 4.067, 18.046], [4.01, 1.312, 11.799], [7.447, 1.355, 12.535], [5.131, 8.196, 5.795], [0.333, 8.481, 10.588], [7.151, 5.95, 7.942], [3.136, 3.356, 6.952], [7.724, 10.017, 14.275], [9.757, 3.975, 6.04], [8.327, 3.03, 10.885], [4.71, 3.02, 6.924], [9.879, 6.068, 14.597], [1.88, 4.265, 9.151], [0.182, 9.459, 6.002], [2.316, 7.725, 5.704], [6.136, 0.165, 7.671], [9.752, 8.157, 5.665], [8.655, 4.036, 7.228], [6.038, 0.501, 6.112], [2.155, 10.172, 11.017], [9.465, 2.635, 5.235], [1.575, 4.373, 10.728], [4.958, 1.707, 5.986], [1.26, 6.576, 5.285], [10.224, 6.617, 5.85], [3.724, 0.011, 10.891], [1.381, 5.938, 18.042], [7.03, 0.952, 14.062], [8.089, 0.674, 17.379], [5.891, 5.716, 6.954], [1.317, 1.88, 8.253], [0.708, 3.971, 6.757], [5.496, 1.163, 8.862], [4.296, 7.659, 11.221], [0.189, 0.71, 8.412], [9.818, 6.382, 7.421], [3.746, 2.963, 13.805], [0.458, 9.828, 7.578], [9.933, 0.17, 5.286], [5.942, 3.413, 11.857], [9.016, 1.282, 6.003], [1.22, 5.855, 11.066], [6.062, 6.858, 5.779], [10.384, 0.518, 9.965], [9.345, 1.273, 7.623], [4.539, 5.926, 7.845], [3.67, 7.538, 9.709], [2.402, 7.455, 7.315], [1.586, 1.788, 12.733], [9.585, 5.311, 5.112], [0.522, 9.992, 11.04], [2.973, 7.487, 12.177], [4.741, 8.423, 7.366], [4.652, 9.26, 11.403], [8.637, 6.248, 13.614], [5.104, 2.772, 8.468], [6.936, 2.308, 11.303], [5.697, 9.625, 5.289], [1.774, 3.389, 7.822], [0.155, 3.633, 11.17], [5.662, 4.224, 6.354], [9.053, 5.241, 9.628], [3.788, 7.325, 8.121], [6.515, 1.319, 10.101], [4.168, 3.743, 23.423], [7.668, 8.996, 23.441], [5.918, 1.079, 22.326], [7.668, -0.036, 22.049], [2.446, 8.706, 19.434], [4.818, 4.096, 15.732], [5.919, 7.701, 23.81], [4.169, 2.49, 21.838], [7.671, 7.745, 21.856], [4.058, 7.228, 17.791], [1.199, 8.561, 15.533], [5.916, 4.89, 23.856], [5.914, -0.355, 23.862], [6.082, 9.164, 16.759], [5.804, 6.322, 20.3], [0.218, 6.69, 16.364], [4.324, 2.094, 15.645], [2.619, 7.597, 14.3], [7.962, 3.366, 17.716], [4.168, -0.037, 22.041], [9.913, 9.042, 14.145], [0.374, 2.212, 19.744], [4.167, 8.997, 23.438], [0.667, -0.036, 22.042], [0.668, 3.745, 23.429], [6.367, -0.172, 18.357], [4.17, 7.743, 21.855], [9.536, 9.744, 17.335], [7.666, 3.743, 23.427], [7.146, 5.959, 14.252], [2.418, -0.353, 23.859], [5.912, 1.448, 19.899], [5.861, 8.832, 19.652], [0.455, 3.063, 14.941], [2.419, 6.333, 22.336], [9.414, 2.451, 23.802], [9.535, 1.028, 20.21], [2.322, 1.598, 20.08], [4.182, 7.666, 19.776], [1.096, 1.806, 16.312], [9.421, 7.704, 23.812], [7.599, 7.45, 19.718], [0.124, 2.953, 17.761], [2.925, 2.749, 17.31], [7.668, 5.219, 22.043], [9.417, 1.082, 22.33], [4.49, 6.658, 14.408], [9.419, 6.334, 22.337], [2.42, 4.892, 23.856], [4.209, 0.16, 18.279], [7.558, 5.734, 18.742], [9.493, 6.826, 20.228], [2.629, 6.297, 20.265], [2.419, 2.452, 23.794], [0.663, 2.491, 21.844], [9.419, -0.354, 23.863], [2.418, 1.08, 22.325], [7.667, 2.491, 21.841], [2.072, 6.098, 15.536], [9.418, 4.892, 23.856], [0.669, 5.216, 22.042], [0.276, 8.205, 17.96], [0.668, 7.742, 21.855], [0.931, 7.228, 19.603], [0.668, 8.998, 23.437], [5.918, 6.334, 22.335], [5.916, 2.449, 23.796], [4.061, 1.985, 19.166], [9.144, 8.359, 15.936], [10.258, 0.461, 15.183], [4.169, 5.216, 22.038], [2.418, 7.704, 23.809], [8.532, 7.818, 13.218], [3.847, 8.928, 15.112], [9.542, 5.332, 17.131], [6.864, 4.002, 19.782], [2.832, 3.748, 11.542], [5.762, 1.77, 17.079], [7.76, 2.159, 14.926], [6.112, 8.349, 14.849], [8.183, 9.059, 18.673], [10.04, 2.043, 13.347], [5.291, 4.902, 13.389], [2.712, 9.38, 17.191], [0.84, 7.94, 13.198], [1.26, 7.442, 11.583], [5.372, 6.614, 11.73], [9.51, 3.915, 19.682], [4.746, 3.9, 18.957], [2.731, 0.822, 15.716], [3.417, 5.126, 17.261], [10.263, 10.348, 12.457], [5.485, 0.855, 14.45], [0.758, 0.364, 17.751], [7.434, 2.109, 16.663]]}, "run_times": ["melt and quench of 2 cells with the learned potential PET-MAD, 64 runs (167 atoms): 3,600 to 5,682 s each on 4 vCPUs (AMD EPYC).", "r²SCAN relaxation, 127 runs (167 atoms): 162 to 1,112 s each on 16 vCPUs (AMD EPYC, Intel Xeon).", "HSE06 single point, 4 runs (167 atoms): 688 to 862 s each on 16 vCPUs (AMD EPYC, Intel Xeon)."]}